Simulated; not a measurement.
{"formula": "YRh12B6", "space_group": "R-3m", "property": "optical response and colour of a metal", "method": {"name": "r²SCAN", "program": "dft", "known_error": "In our tests on 21 metals, its reflectance near 633 nm missed the measured one by 4 percentage points in the median, but by 19 to 28 in copper, TiN and AuAl₂, and in an earlier test by 38 in VN."}, "notes": ["The spectrum is that of independent particles, without local fields or spin–orbit coupling. The free electrons' damping isn't calculated, but taken as 0.1 eV. The transitions between bands are smeared by 0.1 eV, and their lifetimes, which would smooth peaks and dips, are left out.", "A reflectance is a flat surface's at normal incidence, and the colour is that of its mirror reflection in daylight. They and ε are means over polarisations. The film is free-standing and has that mean ε, and the sunlight is AM1.5G. The sphere is far smaller than the wavelength, and a value for a range is a mean over photon energy.", "The lowest plasmon is taken as the first energy at which ε₁ rises through zero with an ε₂ under 2, or under 5 if that zero is sharp. The strongest peak of energy loss can lie far higher. Over 8 eV ε₁ often grazes zero, so the plasmon can be many eV wide, and another zero could have counted. Its energy hasn't been tested against measurement."], "values": {"unscreened_plasma_energy_of_free_electrons_eV": 3.19, "least_unscreened_plasma_energy_over_polarisations_eV": 3.09, "polarisation_of_plasmon_and_onset": "none, as they are those of the mean ε", "lowest_plasmon_eV": 20.48, "interband_onset_eV": null, "reflectance_percent": {"450 nm": 57, "550 nm": 59, "633 nm": 61, "650 nm": 61}, "permittivity_at_633_nm": {"ε1": -3.2, "ε2": 28}, "interband_ε2": {"0.5 eV": 90, "0.75 eV": 48, "1 eV": 39, "1.25 eV": 36, "1.5 eV": 34, "2 eV": 27, "3 eV": 14, "5 eV": 9.0}, "plasmonic_quality_−ε1/ε2_at_633_nm": 0.12, "colour_CIELAB": {"L*": 82, "a*": 0, "b*": 3, "C*": 3}, "sunlight_absorbed_by_an_opaque_piece_percent": 38, "daylight_through_a_10_nm_film_percent": 18, "width_of_hyperbolic_range_eV": 0.0, "absorption_of_a_small_sphere_in_water_um2_per_um3": {"400 to 700 nm": 14, "700 to 1350 nm": 4.1}, "mean_interband_ε2_from_800_to_2500_nm": 45}, "structure": {"cell": {"a": 10.152, "c": 7.956}, "sites": [["Y", "3a", 0, 0, 0], ["Rh", "18g", 0.3663, 0, 0.5], ["Rh", "18h", 0.0878, 0.9122, 0.3614], ["B", "18h", 0.1459, 0.8541, 0.6208]], "relaxed_in": "r²SCAN", "starting_structure": "a calculated one from the Alexandria database"}, "ground_state": {"method": "r²SCAN", "program": "dft", "energy_above_hull_meV_per_atom": 56, "magnetic_order": "none"}, "notes_on_the_results": {"notes": ["The free electrons' plasma energy is 3.19 eV (3.1 across c and 3.4 along c). The mean ε₁ first rises through zero at 1.25 eV, but with an ε₂ of 36 that is too damped to count as a plasmon. The lowest zero that is sharp, or has little loss, is the plasmon at 20.48 eV.", "The mean ε₂ of the transitions between bands is already over 1 at 0.3 eV, the lowest energy that is looked at, so no onset is given. A clear window, in which it stays under 1 just above the plasmon, is looked for only where the plasmon lies under 5 eV.", "The absorption of a small sphere of it in water has no strong, clear peak between 0.5 and 5 eV, but rises to 51 μm² per μm³ by 5 eV. The sphere's plasmon needs ε₁ near −3.5 and a small ε₂.", "From 4.36 eV to 4.93 eV, ε₁ is negative for one polarisation and positive for another, and that is the widest of several such stretches. But to count as hyperbolic it has to be larger in size than ε₂ in both, and no such range is 0.05 eV wide. Within that stretch it comes nearest at 4.80 eV, where ε is 0.65 + 8.9i across c and −0.78 + 7.8i along c."]}, "run_times": {"this_property": ["r²SCAN single point with independent-particle optics (19 atoms, 7×7×7 k-mesh, 261 bands, k·p interpolation between the k-points): 1.7 min on 16 vCPUs (Intel Xeon)."]}}